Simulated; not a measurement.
{"formula": "La3Mn2Ga9", "space_group": "Immm", "property": "electric field gradients and quadrupole couplings", "method": {"name": "r²SCAN", "program": "dft", "known_error": "In our tests on 74 crystals, none a known magnet or with a U, 83 quadrupole couplings lay typically 10% from the measured ones, but small ones can be far off, and in four salts with nearly degenerate d orbitals Fe's Mössbauer splittings were mostly 1.6 to 3 times too large."}, "notes": ["The gradients are for atoms at rest. Vzz is the tensor's principal value of largest size. A coupling is the size of eQVzz/h, for the isotope's tabulated quadrupole moment Q (Stone, IAEA, INDC(NDS)-0833, 2021). A site's number counts its element's sites in the structure's order.", "The gradients are those of the magnetic state, whose order, uneven filling of the orbitals or slight distortion can give a site a gradient or an asymmetry that the structure's symmetry forbids. Where it makes a site's atoms differ, the largest is given. An NQR line leaves out the hyperfine field of that order, which would split it.", "The remaining notes are on the crystal's structure and ground state.", "r²SCAN can give a metal moments that are too large, or that the real one lacks, and can choose the wrong order."], "caution": "Some of these results are doubtful; see the notes after them.", "structure": {"cell": {"a": 4.342, "b": 9.705, "c": 13.231}, "sites": [["La", "2a", 0, 0, 0], ["La", "4i", 0, 0, 0.3033], ["Mn", "4h", 0, 0.1935, 0.5], ["Ga", "2d", 0.5, 0, 0.5], ["Ga", "8l", 0, 0.2785, 0.1351], ["Ga", "8l", 0, 0.3624, 0.3409]], "relaxed_in": "r²SCAN", "starting_structure": "a guess, made by putting other elements into a known structure and scaling its cell"}, "values": {"sites": {"La1": {"Vzz_1e21_V_per_m2": -1.7, "asymmetry": 0.31, "isotope": "139La", "quadrupole_coupling_size_MHz": 8.47, "highest_NQR_line_MHz": 1.8}, "La2": {"Vzz_1e21_V_per_m2": 4.33, "asymmetry": 0.99, "isotope": "139La", "quadrupole_coupling_size_MHz": 21.6, "highest_NQR_line_MHz": 4.13}, "Mn": {"Vzz_1e21_V_per_m2": -1.13, "asymmetry": 0.23, "isotope": "55Mn", "quadrupole_coupling_size_MHz": 9.04, "highest_NQR_line_MHz": 2.69}, "Ga1": {"Vzz_1e21_V_per_m2": -5.87, "asymmetry": 0.46, "Vzz_axis": "along a", "isotope": "69Ga", "quadrupole_coupling_size_MHz": 24.3, "highest_NQR_line_MHz": 12.6}, "Ga2": {"Vzz_1e21_V_per_m2": 4.61, "asymmetry": 0.23, "Vzz_axis": "at 76° to its shortest bond (to Ga)", "isotope": "69Ga", "quadrupole_coupling_size_MHz": 19.0, "highest_NQR_line_MHz": 9.61}, "Ga3": {"Vzz_1e21_V_per_m2": 3.3, "asymmetry": 0.11, "Vzz_axis": "at 67° to its shortest bond (to Ga)", "isotope": "69Ga", "quadrupole_coupling_size_MHz": 13.6, "highest_NQR_line_MHz": 6.83}}}, "ground_state": {"method": "r²SCAN", "program": "dft", "energy_above_hull_meV_per_atom": 52, "magnetic_order": "antiferromagnetic"}, "notes_on_the_results": {"notes": ["By Löwdin's projections, Ga1's p orbital along the axis of Vzz holds 0.97 electrons, and the two across it 0.71 each on average; Ga2's p orbital along the axis of Vzz holds 0.69 electrons, and the two across it 0.77 each on average; Ga3's p orbital along the axis of Vzz holds 0.71 electrons, and the two across it 0.78 each on average. These counts move charge from anions to cations, so they compare only between sites with like neighbours, and to about 0.03 electron. In our tests such counts followed large changes of a gradient, but not always those of about 10%.", "At La1, La2 and Mn, a coarser mesh of k-points may change the gradient by up to a quarter, or by 0.04 × 10²¹ V/m² where it is small.", "Where the asymmetry is near 1, Vzz's sign and axis say little."]}, "run_times": {"this_property": ["r²SCAN single point with electric field gradients, 2 runs (28 atoms, spin-polarised): 35 s (120 k-points) and 1.7 min (192 k-points) on 16 vCPUs.", "r²SCAN single point (28 atoms, 162 k-points, spin-polarised): 71 s on 16 vCPUs (AMD EPYC).", "Together these used 55 vCPU-minutes."]}}